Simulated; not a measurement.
{"formula": "RbInCrBr6", "space_group": "P312", "property": "refractive index and optical absorption", "method": {"name": "r²SCAN+U+rVV10 by independent particles, moved to HSE06's gap, without excitons, local fields, phonons or spin–orbit coupling", "program": "dft", "known_error": "We have no test on magnets, and in our tests on 54 other crystals with direct gaps over 1.2 eV, it missed the refractive index measured below the gap by 3% on average."}, "notes": ["Spin–orbit coupling, which is left out, may change the gap and this spectrum.", "HSE06 can hold up moments and open a false gap in a compound that is really a metal, as many with one d electron or a mixed valence are.", "The onsets share the error of HSE06's gap. In our tests on 44 magnetic insulators of 3d metals, HSE06 missed the measured gap, mostly an edge of absorption, by 0.7 eV on average, and was usually too wide.", "The remaining notes are on the crystal's structure and ground state.", "In our tests on five chlorides and bromides, the gap in r²SCAN with a U was up to 1.5 eV too narrow.", "r²SCAN+U+rVV10 can choose the wrong magnetic order, or give one to a crystal that really has none."], "caution": "Some of these results are doubtful; see the notes after them.", "structure": {"cell": {"a": 7.055, "c": 7.238}, "sites": [["Rb", "1a", 0, 0, 0], ["In", "1d", "1/3", "2/3", 0.5], ["Cr", "1f", "2/3", "1/3", 0.5], ["Br", "6l", 0.3847, 0.038, 0.2954]], "relaxed_in": "r²SCAN+U+rVV10 (U = 1 eV on Cr)", "starting_structure": "a calculated one from the Alexandria database"}, "values": {"refractive_index_at_long_wavelengths": 2.02, "electronic_permittivity": 4.08, "refractive_index_at_589_nm": 2.24, "refractive_index_at_589_nm_by_polarisation": {"across c": 2.37, "along c": 1.95}, "birefringence_at_long_wavelengths": 0.135, "birefringence_at_589_nm": 0.418, "abbe_number": null, "onset_of_direct_absorption_at_1_per_μm_eV": 0.94, "onset_above_band_gap_eV": 0.03, "onset_of_direct_absorption_at_10_per_μm_eV": 2.41, "direct_absorption_at_589_nm_per_μm": 0, "efficiency_of_an_ideal_solar_cell_0.5_μm_thick_by_direct_absorption_percent": 8.6}, "ground_state": {"method": "r²SCAN+U+rVV10", "program": "dft", "energy_above_hull_meV_per_atom": 127, "magnetic_order": "antiferromagnetic"}, "notes_on_the_results": {"notes": ["Those differ slightly, which adds to the error of any difference between the runs, and can by itself fail a check.", "Every transition is moved up by 0.67 eV, which makes the least direct gap 0.93 eV, as in HSE06. That is also its band gap, to within 0.02 eV.", "The transition across r²SCAN+U+rVV10's least direct gap is forbidden or nearly so: its Kane energy 2|p|²/m is under 0.01 eV. No transition at that point up to 3.0 eV higher has a mean Kane energy of 1 eV.", "Up to 8 eV, the mean ε₂, smoothed by 0.1 eV, has 6 peaks, of which the lowest in energy and the most prominent are 0.32 at 1.4 eV, 3.9 at 2.5 eV, 4.4 at 4.8 eV and 3.6 at 7.5 eV.", "The mean index doesn't rise from 656 nm to 486, where it is 2.14 and 1.57, so it has no Abbe number.", "Sunlight (AM1.5G) offers 52.1 mA/cm² above the band gap of 0.92 eV, of which a film 500 nm thick on a mirror, with no reflection at its front, absorbs 15.7. With only the radiative loss of a perfect absorber with that gap, a film's efficiency would be 8.6%. That is as uncertain as the absorption near the edge.", "The shift exceeds the gap that it corrects, so the strength of the absorption near the edge is uncertain. Where that absorption is strong, the index is uncertain too, even at long wavelengths. In a magnet one shift for all transitions is crude, and those within an ion's own shell, which colour many such crystals, are missing."]}, "run_times": {"this_property": ["HSE06 single point with band energies, 2 runs (18 atoms, 12 k-points, spin-polarised): 2.5 min (bands at 4 k-points) and 5.8 min (bands at 14 k-points) on 16 vCPUs (Intel Xeon).", "HSE06 single point with band energies (18 atoms, 12 k-points, bands at 4 k-points, spin-polarised): 83 s on 32 vCPUs (Intel Xeon).", "PBEsol+U single point (18 atoms, 4 k-points, spin-polarised): 27 s on 4 vCPUs (Intel Xeon).", "PBEsol+U search for the lowest filling of the orbitals (18 atoms, 4 k-points, spin-polarised, light settings): 10 min on 4 vCPUs (Intel Xeon).", "PBEsol+U single point, 5 runs (18 atoms, 4 k-points, spin-polarised): 17 to 36 s each on 4 vCPUs (Intel Xeon), summing to 2.1 min.", "r²SCAN+U+rVV10 single point with independent-particle optics (18 atoms, 75 k-points, 195 bands, k·p interpolation between the k-points, spin-polarised): 57 s on 16 vCPUs (Intel Xeon).", "r²SCAN+U+rVV10 single point with independent-particle optics (18 atoms, 75 k-points, 1 k-point for the optics, 35 empty bands, spin-polarised): 36 s on 16 vCPUs (AMD EPYC).", "Together these used 4.2 vCPU-hours."]}}